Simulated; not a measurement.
{"formula": "K10O3Br4", "space_group": "I4/mmm", "property": "effective masses", "method": {"name": "r²SCAN+rVV10 without spin–orbit coupling or phonons, as the bare bands' conductivity masses, averaged over each edge's carriers at 300 K", "program": "The DFT code and BoltzTraP2 26.3.1"}, "notes": ["A carrier's mass is the harmonic mean over directions.", "The distance to the next band is the least at one k-point, among the states within 0.1 eV of the edge.", "Values are capped at 50 mₑ. A heavier mass is only rough, and the interpolation's noise can make it far too light.", "The remaining notes are on the crystal's structure and ground state.", "The gap in r²SCAN+rVV10 is typically 20 to 30% too narrow, by our tests."], "caution": "Some of these results are doubtful; see the notes after them.", "structure": {"cell": {"a": 5.132, "c": 36.849}, "sites": [["K", "4c", 0, 0.5, 0], ["K", "4e", 0, 0, 0.07], ["K", "4e", 0, 0, 0.2087], ["K", "8g", 0, 0.5, 0.1387], ["O", "2a", 0, 0, 0], ["O", "4e", 0, 0, 0.1405], ["Br", "4e", 0, 0, 0.2982], ["Br", "4e", 0, 0, 0.4311]], "relaxed_in": "r²SCAN+rVV10", "starting_structure": "a calculated one from the Alexandria database"}, "values": {"electron_mass_mₑ": 0.43, "electron_masses_by_direction_mₑ": {"in the ab plane": 0.41, "along c": 0.47}, "electron_density_of_states_mass_mₑ": 0.41, "effective_density_of_conduction_states_at_300_K_per_cm3": 6.7e+18, "conduction_bottom_at": "Γ", "distance_to_the_next_conduction_band_eV": 0.36, "hole_mass_mₑ": 2.0, "hole_masses_by_direction_mₑ": {"in the ab plane": 1.3, "along c": "over 50"}, "hole_density_of_states_mass_mₑ": 4.8, "effective_density_of_valence_states_at_300_K_per_cm3": 2.7e+20, "valence_top_at": "Γ", "distance_to_the_next_valence_band_eV": 0.0}, "ground_state": {"method": "r²SCAN+rVV10", "program": "dft", "energy_above_hull_meV_per_atom": 1, "magnetic_order": "none"}, "notes_on_the_results": {"notes": ["Holes, whose edge lies at Γ: 1.32 mₑ in the ab plane and 260 along c, with a harmonic mean of 1.98. Their density-of-states mass, with all bands and valleys, is 4.83 mₑ. Two bands meet at the edge, to within 5 meV.", "The gap of these bands, 1.31 eV, is well under HSE06's with spin–orbit coupling, 2.19, so their edges may be other states than the real ones, or have other shapes."], "on_the_method": {"known_error": "These bands' gap is far from HSE06's, which our tests don't cover, and a light band's mass can then be off by a factor of two or more."}}, "run_times": {"this_property": ["r²SCAN+rVV10 single point with band energies, 6 runs (17 atoms, 25 k-points): from 6 s (bands at 15 k-points) to 22 s (bands at 320 k-points) on 16 vCPUs (Intel Xeon), summing to 78 s.", "BoltzTraP2, band interpolation and Boltzmann transport (17 atoms, 10 bands, 287 irreducible k-points): 6 s on 4 vCPUs (AMD EPYC).", "Together these used 21 vCPU-minutes."]}}